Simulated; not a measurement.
{"formula": "ScZrN2", "space_group": "R-3m", "property": "optical response and colour of a metal", "method": {"name": "r²SCAN", "program": "dft", "known_error": "In our tests on 21 metals, its reflectance near 633 nm missed the measured one by 4 percentage points in the median, but by 19 to 28 in copper, TiN and AuAl₂, and in an earlier test by 38 in VN."}, "notes": ["The spectrum is that of independent particles, without local fields or spin–orbit coupling. The free electrons' damping isn't calculated, but taken as 0.1 eV. The transitions between bands are smeared by 0.1 eV, and their lifetimes, which would smooth peaks and dips, are left out.", "A reflectance is a flat surface's at normal incidence, and the colour is that of its mirror reflection in daylight. They and ε are means over polarisations. The film is free-standing and has that mean ε, and the sunlight is AM1.5G. The sphere is far smaller than the wavelength, and a value for a range is a mean over photon energy. The dip is the lowest clear local minimum from 390 to 750 nm, and its place is only rough.", "The lowest plasmon is taken as the first energy at which ε₁ rises through zero with an ε₂ under 2, or under 5 if that zero is sharp. The strongest peak of energy loss can lie far higher."], "structure": {"cell": {"a": 3.21, "c": 15.741}, "sites": [["Sc", "3a", 0, 0, 0], ["Zr", "3b", 0, 0, 0.5], ["N", "6c", 0, 0, 0.2501]], "relaxed_in": "r²SCAN", "starting_structure": "a calculated one from the Alexandria database"}, "values": {"unscreened_plasma_energy_of_free_electrons_eV": 6.55, "least_unscreened_plasma_energy_over_polarisations_eV": 6.32, "polarisation_of_plasmon_and_onset": "none, as they are those of the mean ε", "lowest_plasmon_eV": 2.38, "interband_onset_eV": null, "width_of_clear_window_above_plasmon_eV": 0.38, "reflectance_percent": {"450 nm": 11, "550 nm": 60, "633 nm": 83, "650 nm": 85}, "permittivity_at_633_nm": {"ε1": -4.4, "ε2": 1.1}, "dip_in_reflectance": {"wavelength_nm": 490, "reflectance_percent": 2}, "interband_ε2": {"0.5 eV": 0.39, "0.75 eV": 1.4, "1 eV": 2.3, "1.25 eV": 1.6, "1.5 eV": 1.1, "2 eV": 0.47, "3 eV": 2.2, "5 eV": 5.4}, "plasmonic_quality_−ε1/ε2_at_633_nm": 4.1, "colour_CIELAB": {"L*": 78, "a*": 20, "b*": 71, "C*": 74}, "sunlight_absorbed_by_an_opaque_piece_percent": 30, "daylight_through_a_10_nm_film_percent": 90, "width_of_hyperbolic_range_eV": 0.0, "absorption_of_a_small_sphere_in_water_um2_per_um3": {"400 to 700 nm": 41, "700 to 1350 nm": 4.1}, "mean_interband_ε2_from_800_to_2500_nm": 1.5}, "ground_state": {"method": "r²SCAN", "program": "dft", "energy_above_hull_meV_per_atom": 11, "magnetic_order": "none"}, "notes_on_the_results": {"notes": ["The free electrons' plasma energy is 6.55 eV (6.7 across c and 6.3 along c). With the transitions between bands, the lowest plasmon lies at 2.38 eV, where the mean ε₁ rises through zero and ε₂, with the free electrons' part, is 0.60.", "Up to 8 eV, the mean ε₂ of the transitions between bands has local peaks of 2.4 at 1.0 eV and 9.2 at 7.7 eV. It is already over 1 at 0.3 eV, the lowest energy that is looked at, so no onset is given. But it falls under 1 higher up. Counting only energies below 5 eV, it stays there longest from 1.54 eV, and that stretch ends at 2.76 eV. It stays under 1 from the plasmon up to 2.76 eV, which is a clear window of 0.38 eV.", "At 633 nm, by axis, ε is −4.5 + 0.78i across c and −4.2 + 1.7i along c. Depending on the polarisation, it reflects 88% across c and 75% along c, a contrast of 13 points.", "Between 0.5 and 5 eV, a small sphere of it in water absorbs with its most prominent peak at 2.04 eV, where its cross-section for each volume is 257 μm² per μm³ and ε is −3.5 + 0.69i for the polarisation that absorbs most. The sphere's plasmon needs ε₁ near −3.5 and a small ε₂.", "The remaining notes are on the crystal's structure and ground state.", "The crystal lies 11 meV per atom above another structure of this formula, one from OQMD in space group P4/mmm."]}, "run_times": {"this_property": ["r²SCAN single point with independent-particle optics (4 atoms, 1,372 k-points, 26 empty bands): 19 min on 4 vCPUs (AMD EPYC)."]}}